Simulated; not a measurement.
{"material": "amorphous SiO₂/largely crystalline HfO₂ with an oxide layer of 75% Be and 25% In", "family": "dipole layers between amorphous silica and largely crystalline hafnia", "design": {"dopant": "In", "codopant": "Be", "share": 75}, "added_cations_1e14_per_cm2": {"Be": 5.44, "In": 1.81}, "method": "Learned potentials made this structure. NEP89 quenched the two films, and PET-MAD relaxed them, and then, with every mass set to 25 u, melted the middle of the stack at 5000 K, held it at 3200 K for 4.5 ps, cooled it to 1400 K in 9 ps and then to 100 K, and relaxed it. r²SCAN at 500 eV (PAW, Γ point, dipole correction) then relaxed it for up to 12 steps, towards 0.12 eV/Å. Atoms tagged 0 stayed where the potentials put them, and those tagged 2 moved as one body. The undoped stacks' and crystalline oxides' values were calculated beforehand in the DFT code, with the same PAW files. A threshold shift is the vacuum step of a blank, which is the same stack with a layer of HfO₂, less this stack's.", "check_against_measurements": "This method missed its check: for six elements, differences between mean shifts were 0.32 V off, where 0.25 was allowed and predicting no change gives 0.44. That supports a large change's direction, and not its size. The other quantities are unchecked. No measured shift was compared for Be. No measured shift was compared for In.", "limits": "There is no silicon channel, gate metal or fixed charge, and the layer was put at the interface by hand. The potentials have no explicit long-range electrostatics. PET-MAD's energies favour large dipoles more than r²SCAN's do, so it probably exaggerates differences between layers. The slab's free faces can set its gap. The melt's height is fixed by an assumed volume for each oxide, which the added thickness mostly repeats.", "note": "This is one small glass. Its step scatters from glass to glass by 0.6 to 1.2 V, depending on the layer, so only the mean of many is a prediction. A state's shares are as the DFT code divides it among the atoms, and another division would give other shares.", "zero_of_the_shifts": "The blank only adds HfO₂ to HfO₂, which should shift nothing, yet its vacuum step lies 0.26 ± 0.05 V from that of the stack with no layer, for an unknown cause. So the zero of these shifts is unsure by about that much, and those from the blank were mostly more negative than the measured ones.", "threshold_shift_of_all_cells_V": {"mean": 0.143, "standard_error": 0.076, "cells": 128, "mean_from_the_stack_with_no_layer": 0.407}, "r2SCAN": {"vacuum_step_hafnia_less_silica_eV": -1.708, "slab_gap_eV": 3.368, "highest_filled_state_shares": {"O": 0.91, "Si": 0.01, "Hf": 0.04, "Be": 0.04, "In": 0.0}, "lowest_empty_state_shares": {"O": 0.49, "Si": 0.01, "Hf": 0.26, "Be": 0.02, "In": 0.23}, "threshold_shift_V": 0.158, "largest_force_left_eV_per_angstrom": 0.096, "dopants": {"Be": {"effective_coordination_number": 3.25, "oxygen_bond_angstrom": 1.567, "share_of_its_oxygens_on_Si": 0.31, "share_of_its_oxygens_on_Hf": 0.69}, "In": {"effective_coordination_number": 5.06, "oxygen_bond_angstrom": 2.155, "share_of_its_oxygens_on_Si": 0.2, "share_of_its_oxygens_on_Hf": 0.9}}, "Si_O_Si_bridges": 42, "oxygens_on_one_Si": 12, "O_O_bonds": 0}, "structure_from_the_learned_potentials": {"cell_angstrom": [10.5, 10.5, 28.0], "elements": "O O Si O O O O O O O Si O O O Si Si O O Si Si O O Si Si O O Si O Si Si O Si Si Si Si Si O Si Si O Si O Si O O O O O Si O O O O O O Si O O O O O O O Si O O Si O O O O O Hf O O Hf O O O O O Hf Hf Hf O Hf O O O O Hf O O O Hf O O Hf Hf O O O O O O O Hf O O O Hf Hf Hf O O O O O O O O Hf O O O Hf Hf Hf O Hf O Hf O O Hf O O O O Hf Hf Hf O O O Be O Be O Be Be O O In Be O O In Be O O", "tags": "01011101001011010000100101111100011100000000010100001111011111011111100021121221221111222221221111221121121221112112212122112112122221121122122111111111111111111", "positions_angstrom": [[8.918, 8.432, 8.4], [3.565, 1.565, 11.413], [9.775, 1.052, 7.166], [8.132, 10.036, 10.196], [9.057, 1.359, 15.499], [5.746, 0.086, 11.003], [4.837, 8.443, 7.998], [1.43, 3.862, 12.079], [6.283, 1.078, 8.614], [0.777, 1.049, 6.579], [6.058, 6.094, 14.362], [5.702, 6.305, 5.57], [0.399, 9.767, 10.078], [5.082, 6.598, 10.048], [7.134, 6.383, 6.442], [0.651, 8.433, 14.288], [3.78, 4.45, 5.315], [2.109, 9.531, 5.454], [1.842, 8.138, 6.296], [5.511, 2.351, 7.968], [5.82, 6.111, 12.738], [2.535, 3.349, 7.269], [4.111, 5.93, 5.966], [7.956, 3.671, 10.416], [6.579, 3.515, 7.746], [0.274, 9.931, 14.606], [0.628, 0.892, 9.85], [1.469, 6.311, 11.12], [0.142, 7.023, 11.806], [9.397, 9.03, 9.854], [4.159, 5.885, 7.589], [8.142, 3.76, 7.468], [2.794, 3.078, 8.838], [0.002, 3.024, 11.99], [2.283, 4.922, 11.129], [3.479, 6.041, 16.109], [8.94, 2.442, 6.867], [2.239, 0.499, 6.152], [9.228, 8.556, 6.81], [8.087, 7.658, 6.04], [5.133, 6.892, 8.433], [8.111, 5.044, 6.443], [3.501, 2.99, 6.004], [4.367, 2.756, 9.037], [4.866, 2.257, 6.494], [0.248, 1.633, 11.224], [2.849, 6.98, 5.647], [6.623, 4.566, 10.804], [3.508, 9.333, 8.328], [3.264, 0.193, 7.434], [6.653, 6.576, 7.984], [2.259, 8.384, 7.865], [0.707, 8.246, 12.69], [4.11, 4.715, 16.817], [10.471, 0.154, 17.12], [4.136, 0.047, 11.215], [0.204, 7.961, 6.352], [2.244, 4.346, 9.629], [7.518, 2.122, 10.53], [9.583, 7.68, 10.75], [3.714, 10.026, 12.751], [10.326, 2.562, 13.541], [8.663, 4.085, 8.978], [6.956, 0.668, 10.088], [3.513, 9.744, 9.916], [9.218, 3.815, 11.434], [5.374, 5.532, 11.275], [1.891, 1.736, 9.256], [1.906, 5.523, 15.788], [9.102, 10.183, 6.557], [2.8, 1.732, 5.222], [9.939, 0.973, 8.786], [10.419, 8.143, 22.352], [5.155, 1.74, 14.227], [8.606, 8.222, 18.398], [6.919, 2.895, 22.354], [8.941, 2.536, 17.841], [1.672, 4.189, 22.726], [3.419, 1.42, 20.965], [5.019, 5.3, 19.265], [10.417, 9.395, 20.768], [3.419, 2.894, 22.352], [3.187, 8.704, 18.609], [10.117, 9.438, 18.675], [2.025, 2.509, 18.844], [6.956, 0.381, 15.045], [8.669, 1.75, 22.778], [3.419, 6.671, 20.966], [6.92, 6.67, 20.966], [8.667, 9.438, 22.726], [8.669, 5.558, 21.253], [8.517, 0.261, 19.209], [10.42, 6.673, 20.962], [1.668, 1.748, 22.776], [6.941, 1.541, 18.376], [7.376, 6.916, 14.754], [3.077, 3.401, 14.444], [1.007, 6.266, 17.539], [3.419, 8.144, 22.353], [5.169, 1.748, 22.778], [6.718, 2.427, 16.412], [1.788, 10.41, 19.047], [10.418, 1.421, 20.966], [5.082, 8.138, 18.665], [3.862, 4.915, 11.574], [5.17, 6.998, 22.778], [3.379, 1.712, 13.392], [6.918, 9.394, 20.77], [10.418, 4.145, 20.772], [5.53, 0.272, 19.213], [6.762, 9.084, 18.675], [2.146, 1.052, 17.279], [6.92, 8.143, 22.353], [0.757, 2.5, 16.57], [7.831, 1.05, 13.426], [5.165, 4.189, 22.727], [8.666, 4.19, 22.728], [6.312, 4.603, 15.03], [6.919, 1.421, 20.966], [5.515, 9.515, 14.885], [8.671, 6.998, 22.778], [5.169, 0.308, 21.253], [9.948, 5.05, 17.638], [1.822, 5.201, 18.988], [3.419, 4.144, 20.768], [3.721, 3.759, 18.687], [8.177, 4.083, 16.556], [1.668, 0.308, 21.251], [5.588, 2.965, 18.867], [5.169, 5.558, 21.254], [5.168, 9.438, 22.726], [8.668, 0.309, 21.253], [6.919, 4.143, 20.77], [9.519, 4.696, 15.096], [3.585, 9.46, 14.835], [1.667, 9.439, 22.724], [9.992, 7.388, 14.984], [7.33, 4.878, 18.032], [3.419, 9.393, 20.769], [10.419, 2.894, 22.354], [4.91, 3.149, 15.65], [1.668, 5.559, 21.254], [1.668, 6.998, 22.778], [3.819, 2.208, 17.093], [3.275, 9.791, 16.965], [9.088, 1.641, 13.975], [3.055, 7.06, 17.287], [8.439, 7.958, 15.08], [2.14, 8.067, 14.845], [9.872, 1.648, 16.765], [9.659, 10.309, 15.55], [2.633, 0.723, 14.984], [8.359, 9.413, 15.362], [0.979, 3.763, 14.927], [6.298, 4.42, 19.073], [6.861, 10.459, 17.172], [9.952, 5.966, 12.786], [0.209, 3.437, 18.742], [9.607, 5.985, 14.241], [4.562, 6.574, 15.013], [1.066, 7.993, 18.494]]}, "structure_after_r2SCAN": {"cell_angstrom": [10.5, 10.5, 28.0], "elements": "O O Si O O O O O O O Si O O O Si Si O O Si Si O O Si Si O O Si O Si Si O Si Si Si Si Si O Si Si O Si O Si O O O O O Si O O O O O O Si O O O O O O O Si O O Si O O O O O Hf O O Hf O O O O O Hf Hf Hf O Hf O O O O Hf O O O Hf O O Hf Hf O O O O O O O Hf O O O Hf Hf Hf O O O O O O O O Hf O O O Hf Hf Hf O Hf O Hf O O Hf O O O O Hf Hf Hf O O O Be O Be O Be Be O O In Be O O In Be O O", "tags": "01011101001011010000100101111100011100000000010100001111011111011111100021121221221111222221221111221121121221112112212122112112122221121122122111111111111111111", "positions_angstrom": [[8.918, 8.432, 8.4], [3.591, 1.678, 11.343], [9.775, 1.052, 7.166], [8.131, 10.054, 10.196], [9.117, 1.638, 15.43], [5.752, 0.154, 11.013], [4.837, 8.443, 7.998], [1.482, 3.958, 11.979], [6.283, 1.078, 8.614], [0.777, 1.049, 6.579], [6.131, 6.388, 14.268], [5.702, 6.305, 5.57], [0.401, 9.816, 10.1], [5.079, 6.643, 10.038], [7.134, 6.383, 6.442], [0.723, 8.707, 14.171], [3.78, 4.45, 5.315], [2.109, 9.531, 5.454], [1.842, 8.138, 6.296], [5.511, 2.351, 7.968], [5.865, 6.286, 12.658], [2.535, 3.349, 7.269], [4.111, 5.93, 5.966], [7.961, 3.711, 10.418], [6.579, 3.515, 7.746], [0.317, 10.208, 14.435], [0.612, 0.94, 9.867], [1.602, 6.435, 11.037], [0.29, 7.148, 11.746], [9.406, 9.065, 9.844], [4.159, 5.885, 7.589], [8.142, 3.76, 7.468], [2.794, 3.078, 8.838], [0.035, 3.153, 11.94], [2.359, 5.014, 11.058], [3.557, 6.374, 16.005], [8.94, 2.442, 6.867], [2.239, 0.499, 6.152], [9.228, 8.556, 6.81], [8.087, 7.658, 6.04], [5.133, 6.892, 8.433], [8.111, 5.044, 6.443], [3.501, 2.99, 6.004], [4.367, 2.756, 9.037], [4.866, 2.257, 6.494], [0.219, 1.73, 11.211], [2.849, 6.98, 5.647], [6.632, 4.604, 10.806], [3.508, 9.333, 8.328], [3.264, 0.193, 7.434], [6.653, 6.576, 7.984], [2.259, 8.384, 7.865], [0.834, 8.407, 12.591], [4.182, 5.037, 16.696], [10.581, 0.466, 16.978], [4.136, 0.147, 11.187], [0.204, 7.961, 6.352], [2.309, 4.408, 9.575], [7.541, 2.158, 10.507], [9.639, 7.722, 10.742], [3.708, 10.194, 12.731], [10.411, 2.786, 13.51], [8.663, 4.085, 8.978], [6.967, 0.704, 10.088], [3.525, 9.791, 9.91], [9.224, 3.923, 11.423], [5.411, 5.6, 11.256], [1.878, 1.768, 9.268], [1.99, 5.844, 15.684], [9.102, 10.183, 6.557], [2.8, 1.732, 5.222], [9.939, 0.973, 8.786], [10.516, 8.516, 22.231], [5.223, 2.039, 14.129], [8.706, 8.583, 18.269], [7.016, 3.268, 22.233], [9.042, 2.876, 17.727], [1.769, 4.561, 22.605], [3.516, 1.793, 20.844], [5.117, 5.658, 19.145], [10.514, 9.767, 20.647], [3.516, 3.267, 22.231], [3.282, 9.046, 18.518], [10.215, 9.793, 18.556], [2.121, 2.874, 18.729], [7.02, 0.691, 14.942], [8.766, 2.122, 22.657], [3.516, 7.044, 20.845], [7.017, 7.043, 20.845], [8.765, 9.811, 22.605], [8.766, 5.93, 21.132], [8.614, 0.616, 19.09], [10.517, 7.045, 20.841], [1.765, 2.12, 22.655], [7.034, 1.891, 18.255], [7.447, 7.223, 14.608], [3.152, 3.69, 14.335], [1.096, 6.622, 17.415], [3.516, 8.517, 22.232], [5.266, 2.121, 22.657], [6.802, 2.779, 16.32], [1.876, 10.771, 18.946], [10.516, 1.794, 20.845], [5.176, 8.491, 18.57], [3.916, 4.955, 11.568], [5.267, 7.371, 22.657], [3.442, 1.982, 13.31], [7.015, 9.766, 20.649], [10.515, 4.518, 20.651], [5.635, 0.625, 19.097], [6.856, 9.431, 18.555], [2.253, 1.406, 17.173], [7.018, 8.516, 22.232], [0.847, 2.822, 16.456], [7.897, 1.38, 13.334], [5.262, 4.561, 22.606], [8.763, 4.563, 22.607], [6.392, 4.923, 14.972], [7.016, 1.794, 20.845], [5.582, 9.818, 14.802], [8.768, 7.37, 22.657], [5.266, 0.68, 21.132], [10.037, 5.414, 17.546], [1.912, 5.574, 18.876], [3.516, 4.517, 20.647], [3.832, 4.112, 18.58], [8.242, 4.436, 16.478], [1.765, 0.681, 21.13], [5.692, 3.32, 18.776], [5.266, 5.931, 21.133], [5.265, 9.811, 22.605], [8.765, 0.682, 21.132], [7.016, 4.516, 20.649], [9.595, 4.979, 15.03], [3.656, 9.736, 14.796], [1.764, 9.811, 22.603], [10.046, 7.679, 14.862], [7.433, 5.244, 17.962], [3.516, 9.765, 20.648], [10.516, 3.267, 22.233], [4.988, 3.464, 15.54], [1.765, 5.931, 21.133], [1.765, 7.37, 22.657], [3.939, 2.534, 17.004], [3.376, 10.134, 16.892], [9.151, 1.932, 13.925], [3.165, 7.399, 17.184], [8.508, 8.259, 14.945], [2.184, 8.36, 14.806], [9.973, 1.97, 16.654], [9.735, 10.6, 15.43], [2.714, 1.02, 14.91], [8.427, 9.711, 15.242], [1.062, 4.083, 14.804], [6.396, 4.765, 18.982], [6.942, 10.804, 17.059], [10.184, 6.078, 12.768], [0.307, 3.797, 18.616], [9.723, 6.249, 14.179], [4.648, 6.905, 14.911], [1.158, 8.35, 18.367]]}, "run_times": ["melt and quench of 2 cells with the learned potential PET-MAD, 64 runs (161 atoms): 4,097 to 6,039 s each on 4 vCPUs (AMD EPYC).", "r²SCAN relaxation, 128 runs (161 atoms): 120 to 942 s each on 16 vCPUs (AMD EPYC, Intel Xeon).", "HSE06 single point, 4 runs (161 atoms): 430 to 622 s each on 16 vCPUs (AMD EPYC)."]}